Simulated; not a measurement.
{"material": "amorphous SiO₂/largely crystalline HfO₂ with an oxide layer of 50% In and 50% Nb", "family": "dipole layers between amorphous silica and largely crystalline hafnia", "design": {"dopant": "Nb", "codopant": "In", "share": 50}, "added_cations_1e14_per_cm2": {"In": 3.63, "Nb": 3.63}, "method": "Learned potentials made this structure. NEP89 quenched the two films, and PET-MAD relaxed them, and then, with every mass set to 25 u, melted the middle of the stack at 5000 K, held it at 3200 K for 4.5 ps, cooled it to 1400 K in 9 ps and then to 100 K, and relaxed it. r²SCAN at 500 eV (PAW, Γ point, dipole correction) then relaxed it for up to 12 steps, towards 0.12 eV/Å. Atoms tagged 0 stayed where the potentials put them, and those tagged 2 moved as one body. The undoped stacks' and crystalline oxides' values were calculated beforehand in the DFT code, with the same PAW files. A threshold shift is the vacuum step of a blank, which is the same stack with a layer of HfO₂, less this stack's.", "check_against_measurements": "This method missed its check: for six elements, differences between mean shifts were 0.32 V off, where 0.25 was allowed and predicting no change gives 0.44. That supports a large change's direction, and not its size. The other quantities are unchecked. No measured shift was compared for In. No measured shift was compared for Nb.", "limits": "There is no silicon channel, gate metal or fixed charge, and the layer was put at the interface by hand. The potentials have no explicit long-range electrostatics. PET-MAD's energies favour large dipoles more than r²SCAN's do, so it probably exaggerates differences between layers. The slab's free faces can set its gap. The melt's height is fixed by an assumed volume for each oxide, which the added thickness mostly repeats.", "note": "This is one small glass. Its step scatters from glass to glass by 0.6 to 1.2 V, depending on the layer, so only the mean of many is a prediction. A state's shares are as the DFT code divides it among the atoms, and another division would give other shares.", "zero_of_the_shifts": "The blank only adds HfO₂ to HfO₂, which should shift nothing, yet its vacuum step lies 0.26 ± 0.05 V from that of the stack with no layer, for an unknown cause. So the zero of these shifts is unsure by about that much, and those from the blank were mostly more negative than the measured ones. This layer's mean shift is negative from the blank and positive from the stack with no layer, so the calculation doesn't show which way it moves a threshold.", "threshold_shift_of_all_cells_V": {"mean": -0.036, "standard_error": 0.068, "cells": 126, "mean_from_the_stack_with_no_layer": 0.229}, "r2SCAN": {"vacuum_step_hafnia_less_silica_eV": -1.072, "slab_gap_eV": 3.36, "highest_filled_state_shares": {"Si": 0.0, "O": 0.95, "Hf": 0.04, "In": 0.0, "Nb": 0.0}, "lowest_empty_state_shares": {"Si": 0.04, "O": 0.55, "Hf": 0.03, "In": 0.32, "Nb": 0.05}, "threshold_shift_V": -1.011, "largest_force_left_eV_per_angstrom": 0.123, "dopants": {"In": {"effective_coordination_number": 4.63, "oxygen_bond_angstrom": 2.125, "share_of_its_oxygens_on_Si": 0.5, "share_of_its_oxygens_on_Hf": 0.43}, "Nb": {"effective_coordination_number": 4.47, "oxygen_bond_angstrom": 1.9, "share_of_its_oxygens_on_Si": 0.26, "share_of_its_oxygens_on_Hf": 0.74}}, "Si_O_Si_bridges": 42, "oxygens_on_one_Si": 12, "O_O_bonds": 0}, "structure_from_the_learned_potentials": {"cell_angstrom": [10.5, 10.5, 29.0], "elements": "Si Si Si O O Si O Si O O O O O Si O Si O Si O O O Si O O Si O O O O O Si Si Si O Si Si O Si O O O O Si O Si O O O O O Si Si O O O Si Si O O O Si O O Si O O O O O O O O Hf O O O Hf O O O O O O O O O O O Hf Hf O O O O Hf O Hf Hf Hf Hf Hf O O O O Hf O Hf O Hf Hf O O O O Hf O O Hf O Hf Hf Hf O O Hf Hf O Hf Hf O O O O Hf O O O O O O O O O O O O O O In Nb O O O Nb O O O Nb O O Nb In In O In O O", "tags": "100000100111101010100010000011111100110000011010001111111110111101101000122212212212222111111221112121211212122211211122211221112212212111221221111111111111111111111111", "positions_angstrom": [[3.417, 4.965, 11.116], [4.351, 6.326, 8.702], [2.448, 8.462, 7.853], [2.838, 4.144, 6.013], [7.627, 9.33, 5.155], [5.653, 1.527, 7.602], [5.191, 0.684, 8.9], [7.677, 0.293, 5.849], [6.146, 0.677, 6.283], [10.391, 3.01, 14.446], [0.048, 0.58, 14.351], [3.976, 6.224, 10.265], [10.157, 9.375, 12.468], [7.079, 5.138, 5.955], [4.872, 2.75, 14.256], [1.261, 4.443, 6.263], [2.365, 4.156, 10.216], [0.442, 7.311, 6.204], [2.3, 1.755, 12.552], [1.574, 8.473, 6.469], [0.241, 3.421, 5.461], [9.214, 2.897, 5.778], [4.62, 3.96, 11.53], [8.537, 1.519, 5.119], [8.112, 7.9, 5.785], [5.745, 7.101, 8.543], [7.882, 7.853, 7.406], [10.353, 6.924, 7.654], [10.468, 3.198, 10.11], [5.721, 1.153, 11.928], [0.241, 7.238, 9.222], [9.985, 1.745, 10.674], [2.574, 5.484, 14.037], [0.443, 5.812, 9.94], [7.291, 6.694, 8.395], [4.309, 4.074, 6.691], [0.585, 1.231, 20.17], [7.824, 6.175, 16.109], [3.362, 9.729, 8.201], [4.557, 2.524, 7.004], [8.149, 4.062, 5.394], [8.451, 0.153, 7.267], [8.473, 1.536, 8.136], [9.772, 7.989, 10.278], [3.734, 0.253, 9.399], [7.405, 5.312, 7.547], [1.479, 8.267, 9.138], [3.285, 7.091, 7.767], [7.002, 2.208, 8.205], [9.685, 7.836, 5.351], [0.393, 9.576, 13.896], [6.778, 7.238, 11.284], [7.602, 6.579, 9.999], [10.013, 6.778, 12.803], [6.332, 6.098, 12.35], [9.536, 8.034, 11.864], [2.271, 0.999, 11.103], [8.974, 1.132, 9.589], [0.726, 0.713, 10.786], [4.376, 4.826, 8.126], [10.304, 6.829, 14.409], [2.703, 5.586, 12.432], [10.306, 8.394, 14.893], [0.932, 4.333, 9.496], [0.984, 4.418, 7.882], [2.844, 1.619, 9.663], [5.304, 1.156, 16.462], [9.368, 2.627, 7.376], [0.018, 6.527, 18.301], [7.318, 6.586, 5.221], [1.026, 5.926, 5.625], [5.529, 4.662, 5.766], [1.437, 9.868, 19.785], [4.01, 6.479, 22.059], [6.497, 1.233, 23.818], [4.01, 9.979, 22.06], [6.863, 2.943, 19.751], [6.539, 6.48, 21.861], [1.292, 6.475, 21.882], [7.126, 7.574, 15.658], [6.496, 4.73, 23.815], [3.697, 1.225, 23.879], [5.564, 1.269, 20.212], [8.937, 8.227, 23.881], [1.251, 4.726, 23.838], [6.497, 8.236, 23.811], [9.266, 2.972, 22.067], [7.909, 1.014, 19.307], [6.548, 10.016, 19.701], [4.154, 4.746, 18.419], [3.227, 10.279, 18.973], [3.013, 2.472, 18.47], [7.36, 3.16, 13.332], [6.539, 9.986, 21.857], [2.548, 6.476, 23.462], [2.902, 6.474, 18.122], [1.563, 6.439, 19.709], [5.798, 3.172, 16.065], [10.384, 1.224, 22.361], [8.763, 1.774, 13.975], [7.79, 9.977, 23.446], [2.616, 8.118, 20.007], [1.293, 9.977, 21.881], [2.445, 3.929, 14.406], [4.197, 4.182, 16.511], [2.548, 2.975, 23.461], [7.907, 2.068, 15.945], [10.381, 4.724, 22.364], [0.078, 4.756, 20.273], [7.789, 6.477, 23.448], [2.548, 9.976, 23.462], [9.266, 9.975, 22.065], [0.033, 8.24, 20.234], [3.328, 10.214, 10.926], [6.541, 2.975, 21.859], [1.464, 3.007, 19.601], [5.728, 9.455, 17.956], [7.86, 8.276, 19.589], [7.789, 2.973, 23.447], [3.697, 8.226, 23.878], [5.128, 4.729, 22.342], [3.518, 0.863, 17.284], [6.695, 6.508, 19.737], [1.294, 2.97, 21.879], [4.012, 2.978, 22.063], [9.508, 8.31, 18.384], [4.026, 8.211, 18.488], [5.411, 4.722, 20.201], [5.127, 8.23, 22.34], [5.129, 1.229, 22.341], [3.419, 9.206, 16.728], [1.253, 8.228, 23.839], [8.935, 4.723, 23.879], [1.967, 9.375, 13.673], [10.382, 8.227, 22.364], [8.492, 3.166, 18.318], [10.491, 1.452, 17.323], [7.971, 4.884, 19.981], [1.253, 1.228, 23.838], [8.939, 1.223, 23.88], [0.469, 3.862, 18.051], [9.267, 6.476, 22.069], [3.696, 4.728, 23.876], [5.867, 3.357, 18.119], [1.296, 6.269, 14.642], [8.126, 6.172, 17.718], [5.718, 8.442, 11.124], [3.797, 6.428, 14.64], [2.372, 1.367, 15.715], [6.579, 9.766, 15.951], [1.555, 2.247, 14.307], [2.639, 4.682, 19.882], [0.513, 9.478, 18.095], [9.253, 6.018, 15.335], [5.685, 2.824, 12.64], [9.238, 1.805, 12.072], [6.772, 5.05, 15.569], [7.932, 8.144, 12.112], [9.481, 4.797, 18.651], [5.344, 8.237, 20.219], [5.366, 6.495, 18.255], [8.795, 1.29, 17.479], [6.28, 9.788, 12.583], [5.832, 6.674, 14.217], [5.29, 8.847, 14.28], [3.285, 8.511, 14.854], [8.41, 9.839, 17.2], [7.48, 0.102, 14.134]]}, "structure_after_r2SCAN": {"cell_angstrom": [10.5, 10.5, 29.0], "elements": "Si Si Si O O Si O Si O O O O O Si O Si O Si O O O Si O O Si O O O O O Si Si Si O Si Si O Si O O O O Si O Si O O O O O Si Si O O O Si Si O O O Si O O Si O O O O O O O O Hf O O O Hf O O O O O O O O O O O Hf Hf O O O O Hf O Hf Hf Hf Hf Hf O O O O Hf O Hf O Hf Hf O O O O Hf O O Hf O Hf Hf Hf O O Hf Hf O Hf Hf O O O O Hf O O O O O O O O O O O O O O In Nb O O O Nb O O O Nb O O Nb In In O In O O", "tags": "100000100111101010100010000011111100110000011010001111111110111101101000122212212212222111111221112121211212122211211122211221112212212111221221111111111111111111111111", "positions_angstrom": [[3.532, 4.923, 11.081], [4.351, 6.326, 8.702], [2.448, 8.462, 7.853], [2.838, 4.144, 6.013], [7.627, 9.33, 5.155], [5.653, 1.527, 7.602], [5.185, 0.696, 8.9], [7.677, 0.293, 5.849], [6.146, 0.677, 6.283], [10.643, 3.133, 14.21], [0.331, 0.69, 14.209], [3.96, 6.253, 10.257], [10.294, 9.422, 12.441], [7.079, 5.138, 5.955], [4.939, 2.947, 14.031], [1.261, 4.443, 6.263], [2.393, 4.153, 10.236], [0.442, 7.311, 6.204], [2.508, 1.959, 12.484], [1.574, 8.473, 6.469], [0.241, 3.421, 5.461], [9.214, 2.897, 5.778], [4.797, 3.934, 11.294], [8.537, 1.519, 5.119], [8.112, 7.9, 5.785], [5.745, 7.101, 8.543], [7.882, 7.853, 7.406], [10.353, 6.924, 7.654], [10.461, 3.277, 10.063], [5.924, 1.24, 11.94], [0.255, 7.261, 9.212], [9.984, 1.848, 10.646], [2.924, 5.536, 14.09], [0.514, 5.857, 9.942], [7.291, 6.694, 8.395], [4.309, 4.074, 6.691], [1.26, 1.441, 19.918], [8.288, 6.364, 16.005], [3.362, 9.729, 8.201], [4.557, 2.524, 7.004], [8.149, 4.062, 5.394], [8.451, 0.153, 7.267], [8.473, 1.536, 8.136], [9.801, 8.022, 10.271], [3.713, 0.284, 9.369], [7.405, 5.312, 7.547], [1.484, 8.297, 9.132], [3.285, 7.091, 7.767], [7.002, 2.208, 8.205], [9.685, 7.836, 5.351], [0.653, 9.666, 13.8], [6.944, 7.22, 11.283], [7.687, 6.553, 9.964], [10.374, 6.852, 12.763], [6.424, 6.07, 12.299], [9.709, 8.049, 11.873], [2.328, 1.13, 11.086], [9.066, 1.118, 9.549], [0.749, 0.891, 10.953], [4.376, 4.826, 8.126], [10.703, 6.943, 14.355], [2.945, 5.449, 12.484], [10.621, 8.503, 14.857], [0.978, 4.377, 9.494], [0.984, 4.418, 7.882], [2.792, 1.639, 9.564], [5.758, 1.318, 16.114], [9.368, 2.627, 7.376], [0.653, 6.735, 18.034], [7.318, 6.586, 5.221], [1.026, 5.926, 5.625], [5.529, 4.662, 5.766], [2.113, 10.077, 19.554], [4.756, 6.69, 21.813], [7.244, 1.444, 23.572], [4.756, 10.19, 21.815], [7.505, 3.162, 19.475], [7.286, 6.691, 21.616], [2.039, 6.686, 21.637], [7.638, 7.761, 15.502], [7.243, 4.942, 23.57], [4.444, 1.436, 23.633], [6.261, 1.481, 19.961], [9.683, 8.438, 23.636], [1.998, 4.937, 23.593], [7.244, 8.447, 23.566], [10.013, 3.183, 21.821], [8.635, 1.218, 19.153], [7.256, 10.228, 19.473], [4.842, 4.955, 18.143], [3.889, 10.458, 18.75], [3.595, 2.596, 18.179], [7.425, 3.217, 13.666], [7.285, 10.197, 21.612], [3.295, 6.688, 23.216], [3.549, 6.684, 17.863], [2.238, 6.628, 19.443], [6.307, 3.287, 15.729], [11.131, 1.435, 22.116], [9.046, 1.892, 13.895], [8.536, 10.188, 23.2], [3.291, 8.304, 19.778], [2.04, 10.188, 21.635], [2.646, 4.038, 14.603], [4.774, 4.39, 16.254], [3.295, 3.186, 23.216], [8.356, 2.132, 15.873], [11.128, 4.935, 22.118], [0.791, 4.981, 20.024], [8.536, 6.688, 23.203], [3.295, 10.188, 23.217], [10.013, 10.186, 21.819], [0.741, 8.441, 19.975], [3.354, 10.319, 10.92], [7.288, 3.186, 21.613], [2.144, 3.214, 19.354], [6.348, 9.686, 17.747], [8.559, 8.492, 19.364], [8.536, 3.185, 23.202], [4.443, 8.438, 23.632], [5.874, 4.94, 22.097], [4.028, 0.978, 17.0], [7.391, 6.718, 19.49], [2.04, 3.182, 21.634], [4.759, 3.189, 21.817], [10.186, 8.534, 18.149], [4.676, 8.404, 18.279], [6.144, 4.914, 19.927], [5.874, 8.441, 22.094], [5.876, 1.44, 22.096], [3.99, 9.334, 16.524], [1.999, 8.439, 23.593], [9.682, 4.935, 23.634], [2.214, 9.432, 13.535], [11.129, 8.438, 22.118], [9.14, 3.368, 18.087], [11.093, 1.735, 16.914], [8.696, 5.083, 19.784], [2.0, 1.439, 23.593], [9.686, 1.434, 23.635], [1.115, 4.054, 17.823], [10.013, 6.687, 21.824], [4.442, 4.939, 23.631], [6.502, 3.521, 17.81], [1.715, 6.481, 14.608], [8.684, 6.386, 17.59], [5.996, 8.502, 11.064], [4.163, 6.516, 14.545], [2.797, 1.315, 15.46], [7.104, 9.894, 15.801], [1.835, 2.363, 14.264], [3.345, 4.873, 19.599], [1.136, 9.782, 17.862], [9.712, 6.074, 15.271], [5.893, 2.951, 12.536], [9.075, 2.014, 11.938], [7.226, 5.265, 15.475], [8.12, 8.003, 12.207], [10.135, 5.003, 18.425], [6.056, 8.439, 19.978], [6.022, 6.707, 18.017], [9.438, 1.463, 17.301], [6.553, 9.867, 12.504], [6.205, 6.776, 14.202], [5.632, 8.898, 14.162], [3.604, 8.608, 14.689], [9.018, 10.028, 17.027], [7.86, 0.152, 13.984]]}, "run_times": ["melt and quench of 2 cells with the learned potential PET-MAD, 64 runs (168 atoms): 4,223 to 6,777 s each on 4 vCPUs (AMD EPYC).", "r²SCAN relaxation, 127 runs (168 atoms): 143 to 1,041 s each on 16 vCPUs (AMD EPYC, Intel Xeon).", "HSE06 single point, 4 runs (168 atoms): 606 to 761 s each on 16 vCPUs (AMD EPYC, Intel Xeon)."]}